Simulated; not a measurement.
{"formula": "MgTiIrIn", "space_group": "P4mm", "property": "optical response and colour of a metal", "method": {"name": "r²SCAN", "program": "dft", "known_error": "In our tests on 21 metals, its reflectance near 633 nm missed the measured one by 4 percentage points in the median, but by 19 to 28 in copper, TiN and AuAl₂, and in an earlier test by 38 in VN."}, "notes": ["The spectrum is that of independent particles, without local fields or spin–orbit coupling. The free electrons' damping isn't calculated, but taken as 0.1 eV. The transitions between bands are smeared by 0.1 eV, and their lifetimes, which would smooth peaks and dips, are left out.", "A reflectance is a flat surface's at normal incidence, and the colour is that of its mirror reflection in daylight. They and ε are means over polarisations. The film is free-standing and has that mean ε, and the sunlight is AM1.5G. The sphere is far smaller than the wavelength, and a value for a range is a mean over photon energy. The dip is the lowest clear local minimum from 390 to 750 nm, and its place is only rough.", "These are the figures of the magnetic order that is given, and can change much with that order. The plasma energy and colour can be far off if the moments are false.", "The lowest plasmon is taken as the first energy at which ε₁ rises through zero with an ε₂ under 2, or under 5 if that zero is sharp. The strongest peak of energy loss can lie far higher. Over 8 eV ε₁ often grazes zero, so the plasmon can be many eV wide, and another zero could have counted. Its energy hasn't been tested against measurement."], "caution": "The crystal's structure or ground state is in some doubt; see the notes after the results.", "structure": {"cell": {"a": 3.052, "c": 7.61}, "sites": [["Mg", "1a", 0, 0, 0], ["Ti", "1a", 0, 0, 0.4186], ["Ir", "1b", 0.5, 0.5, 0.2276], ["In", "1b", 0.5, 0.5, 0.6954]], "relaxed_in": "r²SCAN", "starting_structure": "a calculated one from the Alexandria database"}, "values": {"unscreened_plasma_energy_of_free_electrons_eV": 1.77, "least_unscreened_plasma_energy_over_polarisations_eV": 1.46, "polarisation_of_plasmon_and_onset": "along c", "lowest_plasmon_eV": 12.66, "interband_onset_eV": null, "reflectance_percent": {"450 nm": 54, "550 nm": 53, "633 nm": 54, "650 nm": 56}, "permittivity_at_633_nm": {"ε1": 3.2, "ε2": 22}, "dip_in_reflectance": {"wavelength_nm": 580, "reflectance_percent": 52}, "interband_ε2": {"0.5 eV": 25, "0.75 eV": 37, "1 eV": 46, "1.25 eV": 40, "1.5 eV": 38, "2 eV": 21, "3 eV": 25, "5 eV": 9.1}, "colour_CIELAB": {"L*": 78, "a*": 1, "b*": -2, "C*": 2}, "sunlight_absorbed_by_an_opaque_piece_percent": 42, "daylight_through_a_10_nm_film_percent": 20, "width_of_hyperbolic_range_eV": 0.0, "absorption_of_a_small_sphere_in_water_um2_per_um3": {"400 to 700 nm": 9.8, "700 to 1350 nm": 3.0}, "mean_interband_ε2_from_800_to_2500_nm": 38}, "ground_state": {"method": "r²SCAN", "program": "dft", "energy_above_hull_meV_per_atom": 18, "magnetic_order": "antiferromagnetic", "kind_of_order_is_decided_in_this_method": false}, "notes_on_the_results": {"notes": ["The free electrons' plasma energy is 1.77 eV (1.5 across c and 2.3 along c). The plasmon is given for light polarised along c, where the crystal conducts best. That polarisation's ε₁ first rises through zero at 0.33 eV, but with an ε₂ of 71 that is too damped to count as a plasmon. The lowest zero that is sharp, or has little loss, is the plasmon at 12.66 eV.", "Up to 8 eV, the mean ε₂ of the transitions between bands has local peaks of 46 at 1.0 eV and 28 at 3.3 eV. For light polarised along c, the ε₂ of the transitions between bands is already over 1 at 0.3 eV, the lowest energy that is looked at, so no onset is given. A clear window, in which it stays under 1 just above the plasmon, is looked for only where the plasmon lies under 5 eV.", "At 633 nm, by axis, ε is 8.5 + 21i across c and −7.4 + 25i along c. Depending on the polarisation, it reflects 50% across c and 63% along c, a contrast of 13 points.", "The absorption of a small sphere of it in water has no strong, clear peak between 0.5 and 5 eV, but rises to 47 μm² per μm³ by 5 eV. The sphere's plasmon needs ε₁ near −3.5 and a small ε₂.", "From 1.17 eV to 3.02 eV, ε₁ is negative for one polarisation and positive for another, and that is the widest of several such stretches. But to count as hyperbolic it has to be larger in size than ε₂ in both, and no such range is 0.05 eV wide. Within that stretch it comes nearest at 1.92 eV, where ε is 7.8 + 22i across c and −8.0 + 26i along c.", "The remaining notes are on the crystal's structure and ground state.", "The magnetic order is undecided, since the lowest states are too close to rank with confidence. DFT often gives a metal weak moments that the real one lacks, so this one's may not be real."]}, "run_times": {"this_property": ["r²SCAN single point with independent-particle optics (8 atoms, 1,452 k-points, 363-point k-mesh for the optics, 116 bands, k·p interpolation between the k-points, spin-polarised): 70 s on 16 vCPUs (AMD EPYC)."]}}